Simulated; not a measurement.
{"material": "amorphous SiO₂/largely crystalline HfO₂ with an oxide layer of 75% Zr and 25% Nd", "family": "dipole layers between amorphous silica and largely crystalline hafnia", "design": {"dopant": "Zr", "codopant": "Nd", "share": 25}, "added_cations_1e14_per_cm2": {"Nd": 1.81, "Zr": 5.44}, "method": "Learned potentials made this structure. NEP89 quenched the two films, and PET-MAD relaxed them, and then, with every mass set to 25 u, melted the middle of the stack at 5000 K, held it at 3200 K for 4.5 ps, cooled it to 1400 K in 9 ps and then to 100 K, and relaxed it. r²SCAN in our DFT code at 500 eV (PAW, Γ point, dipole correction) then relaxed it for up to 12 steps, towards 0.12 eV/Å. Atoms tagged 0 stayed where the potentials put them, and those tagged 2 moved as one body. The undoped stacks' and crystalline oxides' values were calculated beforehand in our DFT code, with the same PAW files. A threshold shift is the vacuum step of a blank, which is the same stack with a layer of HfO₂, less this stack's. The learned potential is poor for open 4f shells, so it melted La in place of Nd, and only the DFT relaxation tells the two apart. There Nd is trivalent, with its 4f electrons held in the core, so their levels are left out of the gap.", "check_against_measurements": "This method missed its check: for six elements, differences between mean shifts were 0.32 V off, where 0.25 was allowed and predicting no change gives 0.44. That supports a large change's direction, and not its size. The other quantities are unchecked. No measured shift was compared for Nd. No measured shift was compared for Zr.", "limits": "There is no silicon channel, gate metal or fixed charge, and the layer was put at the interface by hand. The potentials have no explicit long-range electrostatics. PET-MAD's energies favour large dipoles more than r²SCAN's do, so it probably exaggerates differences between layers. The slab's free faces can set its gap. The melt's height is fixed by an assumed volume for each oxide, which the added thickness mostly repeats.", "note": "This is one small glass. Its step scatters from glass to glass by 0.6 to 1.2 V, depending on the layer, so only the mean of many is a prediction. A state's shares are as our DFT code divides it among the atoms, and another division would give other shares.", "caution": "Some of these results are doubtful; see the notes after them.", "zero_of_the_shifts": "The blank only adds HfO₂ to HfO₂, which should shift nothing, yet its vacuum step lies 0.26 ± 0.05 V from that of the stack with no layer, for an unknown cause. So the zero of these shifts is unsure by about that much, and those from the blank were mostly more negative than the measured ones. This layer's mean shift is negative from the blank and positive from the stack with no layer, so the calculation doesn't show which way it moves a threshold.", "threshold_shift_of_all_cells_V": {"mean": -0.208, "standard_error": 0.073, "cells": 128, "mean_from_the_stack_with_no_layer": 0.056}, "r2SCAN": {"vacuum_step_hafnia_less_silica_eV": -1.227, "slab_gap_eV": 3.978, "highest_filled_state_shares": {"O": 0.94, "Si": 0.0, "Hf": 0.06, "Zr": 0.0, "Nd": 0.0}, "lowest_empty_state_shares": {"O": 0.38, "Si": 0.01, "Hf": 0.06, "Zr": 0.54, "Nd": 0.01}, "threshold_shift_V": -0.413, "largest_force_left_eV_per_angstrom": 0.067, "dopants": {"Nd": {"effective_coordination_number": 5.07, "oxygen_bond_angstrom": 2.392, "share_of_its_oxygens_on_Si": 0.44, "share_of_its_oxygens_on_Hf": 0.44}, "Zr": {"effective_coordination_number": 4.8, "oxygen_bond_angstrom": 2.045, "share_of_its_oxygens_on_Si": 0.48, "share_of_its_oxygens_on_Hf": 0.52}}, "Si_O_Si_bridges": 40, "oxygens_on_one_Si": 17, "O_O_bonds": 0}, "HSE06_on_that_structure": {"vacuum_step_hafnia_less_silica_eV": -1.306, "slab_gap_eV": 5.068}, "structure_from_the_learned_potentials": {"cell_angstrom": [10.5, 10.5, 29.0], "elements": "O O Si O Si O Si O O O O Si O Si O O Si O O O O O O Si O O O O Si O O O Si Si Si O O Si O O Si O Si O O Si Si O O Si O Si Si O Si Si O O O O O O O O O O O Si O O Si Si O O Hf Hf O O O Hf Hf O O O O Hf Hf O Hf O Hf Hf O O O O O O O Hf Hf O O O O O O O O O Hf Hf O O O Hf Hf O O Hf O Hf O O O O Hf O Hf Hf O Hf Hf O O O O O Hf O Hf O O O O O O Zr O O Zr O O O O Zr Nd O O Zr Nd O O O Zr O Zr", "tags": "00001100111011010101000000110000100001011011001110101111010001100100101011122122111212212221211121221111211112211212122221222111222112221212122111111111111111111111111", "positions_angstrom": [[2.664, 7.051, 7.385], [5.564, 3.476, 7.857], [6.219, 0.589, 6.887], [2.446, 10.055, 8.797], [2.918, 5.008, 13.919], [9.77, 0.032, 9.2], [6.163, 3.412, 6.356], [1.375, 8.033, 5.353], [9.136, 0.27, 13.94], [6.699, 6.795, 9.947], [0.224, 6.768, 12.122], [8.824, 4.387, 7.174], [3.592, 1.8, 15.136], [4.89, 4.04, 11.794], [7.292, 1.156, 7.999], [4.187, 7.43, 15.768], [5.41, 6.345, 5.863], [4.068, 7.064, 9.755], [6.736, 7.254, 5.554], [0.689, 8.732, 10.328], [0.376, 8.959, 7.604], [8.032, 5.595, 7.854], [9.531, 3.603, 8.415], [0.558, 3.048, 8.437], [3.46, 4.846, 8.435], [6.916, 9.828, 6.152], [5.238, 5.609, 11.667], [7.303, 10.219, 10.234], [0.179, 8.973, 6.006], [4.008, 6.889, 5.169], [3.392, 2.081, 8.457], [5.607, 4.732, 5.539], [4.235, 5.825, 16.603], [7.649, 8.38, 6.344], [3.836, 6.4, 8.312], [9.908, 4.815, 6.034], [5.872, 1.86, 5.89], [10.014, 1.659, 13.952], [5.21, 6.528, 7.461], [9.251, 7.063, 9.888], [9.765, 2.848, 10.93], [7.77, 8.082, 7.955], [5.335, 6.974, 10.78], [9.072, 8.659, 12.15], [9.162, 8.438, 5.707], [3.307, 0.58, 7.834], [7.959, 6.836, 8.944], [8.098, 7.347, 16.099], [1.365, 4.642, 13.94], [0.934, 4.253, 5.928], [3.194, 6.486, 13.373], [4.21, 3.451, 8.721], [8.229, 0.666, 9.339], [1.631, 2.868, 16.611], [0.715, 9.684, 9.001], [2.068, 1.634, 15.661], [0.987, 2.714, 5.307], [4.54, 3.438, 10.335], [1.383, 4.032, 7.458], [1.86, 5.415, 5.295], [4.829, 0.07, 7.583], [0.69, 2.799, 10.042], [9.386, 4.374, 11.238], [2.594, 0.757, 6.38], [7.766, 3.491, 6.375], [10.129, 2.368, 12.477], [0.278, 0.039, 5.499], [2.464, 6.873, 5.765], [5.258, 8.232, 11.802], [0.528, 1.597, 7.688], [10.023, 7.852, 11.108], [1.073, 1.298, 6.158], [7.635, 6.669, 19.857], [6.182, 8.557, 14.358], [8.855, 5.161, 19.664], [2.428, 8.701, 23.411], [0.958, 8.704, 22.017], [4.456, 9.048, 17.814], [8.929, 8.712, 21.81], [2.43, 1.699, 23.41], [8.418, 8.471, 19.722], [10.06, 0.029, 20.082], [7.357, 1.666, 17.957], [1.283, 10.452, 23.831], [5.975, 3.197, 12.631], [2.429, 5.197, 23.408], [10.346, 3.45, 22.295], [2.428, 3.737, 19.525], [7.683, 5.202, 23.395], [3.727, 6.949, 23.78], [5.092, 6.951, 22.305], [3.518, 1.912, 19.73], [3.726, 10.45, 23.786], [4.845, 1.783, 18.234], [9.882, 8.542, 18.313], [9.415, 10.346, 16.512], [8.929, 1.701, 21.813], [7.938, 4.682, 17.798], [0.961, 5.199, 22.012], [5.09, 10.451, 22.307], [3.672, 5.357, 19.624], [3.06, 9.345, 14.48], [4.536, 10.429, 20.098], [4.724, 4.76, 17.882], [3.675, 8.705, 21.824], [6.475, 10.26, 16.465], [10.117, 6.897, 20.169], [4.893, 3.558, 20.139], [7.53, 3.425, 19.904], [6.205, 8.702, 22.011], [5.093, 3.45, 22.304], [0.836, 3.244, 18.393], [10.104, 3.375, 20.166], [6.207, 1.699, 22.018], [0.087, 5.198, 18.233], [10.348, 6.951, 22.293], [3.603, 8.532, 19.704], [8.98, 6.954, 23.763], [6.536, 10.449, 23.829], [7.682, 8.702, 23.396], [8.933, 5.203, 21.81], [6.264, 8.209, 16.395], [1.282, 3.451, 23.831], [8.978, 10.454, 23.773], [3.679, 1.698, 21.824], [1.936, 9.015, 18.567], [0.347, 10.438, 18.165], [2.276, 6.885, 19.979], [7.684, 1.7, 23.4], [10.344, 10.454, 22.298], [3.727, 3.446, 23.78], [6.034, 10.498, 18.461], [8.668, 1.686, 19.743], [6.207, 5.202, 22.01], [6.538, 3.454, 23.826], [1.285, 6.948, 23.826], [4.836, 6.997, 20.126], [8.977, 3.453, 23.766], [0.87, 7.089, 18.5], [3.679, 5.197, 21.824], [6.216, 3.402, 18.349], [0.961, 1.702, 22.015], [6.538, 6.953, 23.824], [6.924, 8.618, 18.328], [5.911, 6.074, 16.275], [3.722, 4.83, 15.367], [8.564, 1.965, 10.321], [7.715, 5.267, 15.933], [7.454, 10.49, 19.928], [9.183, 2.585, 15.008], [4.314, 8.083, 13.698], [3.033, 6.377, 17.68], [6.566, 1.176, 14.331], [1.794, 1.316, 19.014], [3.673, 3.908, 12.94], [7.954, 1.182, 15.936], [7.235, 9.99, 12.427], [1.05, 7.822, 16.351], [8.867, 5.488, 14.296], [2.771, 8.853, 16.442], [9.764, 8.582, 15.019], [1.841, 0.236, 16.547], [9.904, 1.813, 18.105], [6.481, 3.4, 15.974], [10.194, 5.061, 12.93], [1.042, 1.426, 14.412], [5.291, 2.635, 14.488]]}, "structure_after_r2SCAN": {"cell_angstrom": [10.5, 10.5, 29.0], "elements": "O O Si O Si O Si O O O O Si O Si O O Si O O O O O O Si O O O O Si O O O Si Si Si O O Si O O Si O Si O O Si Si O O Si O Si Si O Si Si O O O O O O O O O O O Si O O Si Si O O Hf Hf O O O Hf Hf O O O O Hf Hf O Hf O Hf Hf O O O O O O O Hf Hf O O O O O O O O O Hf Hf O O O Hf Hf O O Hf O Hf O O O O Hf O Hf Hf O Hf Hf O O O O O Hf O Hf O O O O O O Zr O O Zr O O O O Zr Nd O O Zr Nd O O O Zr O Zr", "tags": "00001100111011010101000000110000100001011011001110101111010001100100101011122122111212212221211121221111211112211212122221222111222112221212122111111111111111111111111", "positions_angstrom": [[2.664, 7.051, 7.385], [5.564, 3.476, 7.857], [6.219, 0.589, 6.887], [2.446, 10.055, 8.797], [2.997, 4.832, 13.744], [9.806, 0.037, 9.198], [6.163, 3.412, 6.356], [1.375, 8.033, 5.353], [9.231, 0.173, 13.684], [6.763, 6.73, 9.905], [0.465, 6.61, 11.909], [8.824, 4.387, 7.174], [3.725, 1.624, 14.799], [5.056, 4.087, 11.712], [7.292, 1.156, 7.999], [4.332, 7.258, 15.502], [5.41, 6.345, 5.863], [4.082, 7.074, 9.737], [6.736, 7.254, 5.554], [0.735, 8.731, 10.317], [0.376, 8.959, 7.604], [8.032, 5.595, 7.854], [9.531, 3.603, 8.415], [0.558, 3.048, 8.437], [3.46, 4.846, 8.435], [6.916, 9.828, 6.152], [5.281, 5.693, 11.662], [7.362, 10.121, 10.188], [0.179, 8.973, 6.006], [4.008, 6.889, 5.169], [3.392, 2.081, 8.457], [5.607, 4.732, 5.539], [4.395, 5.667, 16.317], [7.649, 8.38, 6.344], [3.836, 6.4, 8.312], [9.908, 4.815, 6.034], [5.872, 1.86, 5.89], [10.119, 1.552, 13.74], [5.21, 6.528, 7.461], [9.333, 7.038, 9.817], [9.714, 2.846, 10.822], [7.77, 8.082, 7.955], [5.403, 6.994, 10.68], [9.208, 8.412, 12.201], [9.162, 8.438, 5.707], [3.307, 0.58, 7.834], [8.017, 6.832, 8.916], [8.21, 7.175, 15.855], [1.476, 4.371, 13.752], [0.934, 4.253, 5.928], [3.174, 6.338, 13.233], [4.21, 3.451, 8.721], [8.238, 0.618, 9.312], [1.776, 2.694, 16.267], [0.732, 9.683, 8.995], [2.208, 1.458, 15.324], [0.987, 2.714, 5.307], [4.672, 3.462, 10.285], [1.383, 4.032, 7.458], [1.86, 5.415, 5.295], [4.829, 0.07, 7.583], [0.694, 2.808, 10.026], [9.316, 4.366, 11.122], [2.594, 0.757, 6.38], [7.766, 3.491, 6.375], [10.161, 2.393, 12.342], [0.278, 0.039, 5.499], [2.464, 6.873, 5.765], [5.359, 8.3, 11.621], [0.528, 1.597, 7.688], [10.148, 7.737, 11.055], [1.073, 1.298, 6.158], [7.785, 6.502, 19.528], [6.315, 8.367, 14.083], [8.999, 4.993, 19.324], [2.573, 8.524, 23.058], [1.102, 8.527, 21.665], [4.594, 8.881, 17.496], [9.073, 8.536, 21.458], [2.574, 1.522, 23.058], [8.565, 8.304, 19.381], [10.205, -0.149, 19.732], [7.494, 1.484, 17.664], [1.427, 10.276, 23.479], [6.22, 3.354, 12.538], [2.574, 5.02, 23.056], [10.49, 3.274, 21.943], [2.583, 3.56, 19.14], [7.827, 5.026, 23.042], [3.872, 6.773, 23.428], [5.236, 6.775, 21.952], [3.65, 1.737, 19.378], [3.87, 10.274, 23.433], [4.977, 1.613, 17.887], [10.027, 8.355, 17.974], [9.554, 10.151, 16.19], [9.073, 1.525, 21.46], [8.056, 4.534, 17.489], [1.105, 5.023, 21.66], [5.234, 10.275, 21.955], [3.8, 5.189, 19.298], [3.247, 9.209, 14.208], [4.68, 10.255, 19.759], [4.909, 4.639, 17.594], [3.819, 8.529, 21.472], [6.621, 10.082, 16.148], [10.265, 6.715, 19.823], [5.035, 3.369, 19.799], [7.682, 3.252, 19.581], [6.349, 8.526, 21.659], [5.238, 3.274, 21.952], [0.973, 3.067, 18.035], [10.257, 3.2, 19.813], [6.351, 1.523, 21.666], [0.224, 5.018, 17.868], [10.492, 6.775, 21.941], [3.736, 8.346, 19.366], [9.124, 6.778, 23.41], [6.681, 10.273, 23.477], [7.826, 8.526, 23.044], [9.077, 5.027, 21.457], [6.39, 8.028, 16.102], [1.426, 3.275, 23.479], [9.122, 10.278, 23.421], [3.823, 1.522, 21.472], [2.071, 8.832, 18.222], [0.484, 10.257, 17.815], [2.404, 6.71, 19.654], [7.828, 1.524, 23.048], [10.488, 10.278, 21.945], [3.871, 3.27, 23.428], [6.174, 10.325, 18.158], [8.818, 1.513, 19.403], [6.351, 5.026, 21.658], [6.682, 3.278, 23.473], [1.429, 6.772, 23.474], [4.974, 6.828, 19.783], [9.122, 3.276, 23.414], [1.005, 6.904, 18.158], [3.823, 5.021, 21.472], [6.352, 3.225, 18.044], [1.105, 1.526, 21.663], [6.683, 6.777, 23.472], [7.052, 8.456, 18.025], [6.059, 5.883, 15.91], [3.83, 4.64, 15.156], [8.526, 1.942, 10.255], [7.872, 5.078, 15.63], [7.597, 10.32, 19.617], [9.314, 2.46, 14.832], [4.405, 7.892, 13.441], [3.184, 6.223, 17.385], [6.69, 1.033, 14.0], [1.927, 1.142, 18.672], [3.818, 3.785, 12.769], [8.096, 0.989, 15.666], [7.335, 9.795, 12.371], [1.184, 7.656, 15.998], [9.158, 5.524, 14.133], [2.901, 8.69, 16.147], [9.846, 8.316, 14.728], [1.986, 0.07, 16.217], [10.037, 1.634, 17.75], [6.623, 3.209, 15.718], [10.351, 4.932, 12.74], [1.163, 1.265, 14.089], [5.431, 2.503, 14.234]]}, "notes_on_the_results": {"known_limit": "Where our DFT code holds a lanthanide's 4f shell in the core, it uses pslibrary's PAW files with an added f projector. That projector was set by agreement with VASP, so a repeat in VASP isn't wholly independent. "}, "run_times": ["melt and quench of 2 cells with the learned potential PET-MAD, 64 runs (167 atoms): 2,151 to 5,577 s each on 4 vCPUs (AMD EPYC, Intel Xeon).", "r²SCAN relaxation in our DFT code, 128 runs (167 atoms): 138 to 775 s each on 16 vCPUs (AMD EPYC, Intel Xeon).", "HSE06 single point in our DFT code, 4 runs (167 atoms): 468 to 963 s each on 16 vCPUs (AMD EPYC, Intel Xeon)."]}